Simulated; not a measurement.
{"formula": "Mn5Te8", "space_group": "C2/m", "property": "relaxed structure and formation energy", "method": {"name": "r²SCAN+rVV10", "program": "dft"}, "notes": ["A learned potential took the relaxation's first steps, and DFT finished it. No distortion of lower symmetry was looked for, except any that an order of spins or orbitals brings, so the crystal may be unstable against one.", "The values with spin–orbit coupling rest on a further run, with no atom moved and the spins started along c. All the others leave it out.", "The hull is built from a list of measured and predicted phases of these elements, in the same method. Most of those were relaxed by a learned potential and then loosely by DFT, which in a few left the potential's cell as it was.", "In our tests the cohesive energies of 22 transition metals missed by 0.4 eV per atom on average, and a compound carries its elements' errors in proportion.", "The states at the Fermi level are averaged over about 0.1 eV.", "A label such as Mn1 counts that element's sites, in the structure's order.", "The formation energy is relative to antiferromagnetic δ-Mn (lower in r²SCAN+rVV10 than its usual form) and trigonal Te.", "r²SCAN+rVV10 can give a metal moments that are too large, or that the real one lacks, and can choose the wrong order.", "r²SCAN's large moments on Mn made several metals' volumes over 5% too large in our tests."], "structure": {"cell": {"a": 12.175, "b": 8.019, "c": 9.164, "beta": 131.03}, "sites": [["Mn", "2a", 0, 0, 0], ["Mn", "4h", 0, 0.266, 0.5], ["Mn", "4i", 0.2653, 0, 0.0113], ["Te", "4i", 0.0294, 0, 0.3312], ["Te", "4i", 0.4488, 0, 0.6659], ["Te", "8j", 0.2071, 0.2495, 0.1711]], "relaxed_in": "r²SCAN+rVV10", "before_relaxation": {"source": "a guess, made by putting other elements into another crystal's structure, and relaxing or resizing it with learned potentials", "space_group": "C2/m", "cell": {"a": 12.264, "b": 8.092, "c": 9.245, "beta": 130.83}, "sites": [["Mn", "2a", 0, 0, 0], ["Mn", "4h", 0, 0.2674, 0.5], ["Mn", "4i", 0.2679, 0, 0.0135], ["Te", "4i", 0.0223, 0, 0.3257], ["Te", "4i", 0.449, 0, 0.6647], ["Te", "8j", 0.2082, 0.2472, 0.1704]]}}, "values": {"formation_energy_eV_per_atom": -0.448, "energy_above_hull_meV_per_atom": 10, "cohesive_energy_eV_per_atom": 3.32, "band_gap_eV": 0.0, "states_at_fermi_level_per_eV_per_atom": 0.37, "unenhanced_sommerfeld_coefficient_mJ_per_K2_per_mol_of_atoms": 0.88, "density_g_per_cm3": 6.38, "volume_Å3_per_atom": 25.96, "magnetic_order": "ferromagnetic", "kind_of_order_is_decided_in_this_method": true, "net_moment_μB_per_formula_unit": 19.1, "formation_energy_with_spin_orbit_eV_per_atom": -0.447, "band_gap_with_spin_orbit_eV": 0.0, "states_at_fermi_level_with_spin_orbit_per_eV_per_atom": 0.38, "dimensions_of_bonding": 3, "is_polar": false, "nearest_neighbours_Å": {"Mn–Te": 2.71}, "neighbours": {"Mn1": "6 Te (4 at 2.76 and 2 at 2.81 Å) and 2 Mn at 3.16 Å [MnTe₆ octahedron]", "Mn2": "6 Te (2 at 2.73, 2 at 2.78 and 2 at 2.79 Å) [MnTe₆ octahedron, angles 80 to 93°]", "Mn3": "6 Te at 2.71 to 2.83 Å and 1 Mn at 3.16 Å [MnTe₆ octahedron, angles 84 to 95°]", "Te1": "4 Mn (2 at 2.79, 1 at 2.81 and 1 at 2.82 Å)", "Te2": "3 Mn (1 at 2.71 and 2 at 2.73 Å)", "Te3": "4 Mn at 2.76 to 2.83 Å"}, "lowest_mixture_of_other_formulas": [{"formula": "MnTe2", "space_group": "P-3m1", "share_of_atoms": 0.692, "formation_energy_eV_per_atom": -0.41, "structure_is_by_analogy": true}, {"formula": "MnTe", "space_group": "P4/nmm", "share_of_atoms": 0.308, "formation_energy_eV_per_atom": -0.568, "structure_is_from": "our own calculations"}], "energy_above_that_mixture_meV_per_atom": 10}, "notes_on_the_results": {"notes": ["Through its 6 Te, Mn1 shares faces with 2 Mn, and corners with 12 Mn (Mn–Te–Mn 128 to 129°). Through its 6 Te, Mn2 shares edges with 6 Mn, and corners with 4 Mn (Mn–Te–Mn 129°). Through its 6 Te, Mn3 shares a face with 1 Mn, edges with 6 Mn, and corners with 2 Mn (Mn–Te–Mn 128°).", "The MnTe₂ in the mixture lies 5 meV per atom below a measured form, which is in space group Pa-3 (COD 1011352).", "The MnTe in the mixture lies 12 meV per atom below its usual form, which is in space group P6_3/mmc (COD 1537607).", "Another structure of this formula, one built by analogy with a form of Cr₅Te₈, in space group P-3m1, lies 6 meV per atom above the crystal.", "The relaxed crystal is itself among the listed phases, one built by analogy with a form of V₅Te₈."], "on_the_method": {"known_error": "On compounds with a large volume per atom in our tests, it missed measured formation enthalpies by 0.06 eV per atom and volumes by 1.7% on average. Its competing phases and elements may have used any of our builds. Put on one zero, their energies agreed within 0.13 meV per atom in nine of ten, but about one magnetic run in fifty ended in another state."}}, "run_times": {"relaxation_and_ground_state": ["The learned potential PET-OMat, first guess at the structure, which DFT may not use (13 atoms): 12 s on 4 vCPUs (AMD EPYC).", "r²SCAN+rVV10 single point (13 atoms, 32 k-points, spin-polarised): 19 s on 4 vCPUs (AMD EPYC).", "r²SCAN+rVV10 single point, 28 runs (spin-polarised): from 15 s (13 atoms, 150 k-points, light settings) to 36 s (13 atoms, 256 k-points) on 16 vCPUs (AMD EPYC), summing to 12 min.", "r²SCAN+rVV10 relaxation, 3 runs (13 atoms, spin-polarised): from 24 s (108 k-points, 5 steps) to 48 s (256 k-points, 4 steps) on 16 vCPUs (AMD EPYC), summing to 1.8 min.", "r²SCAN+rVV10 single point with band energies (13 atoms, 256 k-points, bands at 213 k-points, spin-polarised): 58 s on 16 vCPUs (AMD EPYC).", "r²SCAN+rVV10 single point with density of states (13 atoms, 60 k-points, 480-point k-mesh for the density of states, spin-polarised): 32 s on 16 vCPUs (AMD EPYC).", "r²SCAN+rVV10+SOC single point with density of states (13 atoms, 60 k-points, 480-point k-mesh for the density of states): 1.8 min on 16 vCPUs (AMD EPYC).", "Together these used 4.5 vCPU-hours."]}}